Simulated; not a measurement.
{"formula": "Ba2Pt4ZnAs3", "space_group": "P-4m2", "property": "electric field gradients and quadrupole couplings", "method": {"name": "r²SCAN", "program": "dft", "known_error": "In our tests on 74 crystals, 83 quadrupole couplings of various elements lay typically 10% from the measured ones, and within 25% four times in five, though small ones can be far off."}, "notes": ["The gradients are for atoms at rest. Vzz is the tensor's principal value of largest size. A coupling is the size of eQVzz/h, for the isotope's tabulated quadrupole moment Q (Stone, IAEA, INDC(NDS)-0833, 2021). A site's number counts its element's sites in the structure's order.", "Spin–orbit coupling is left out, which can move the gradients at and beside Pt. In our tests it moved some heavy elements' by next to nothing, and Bi's in Bi₂Se₃ by over half."], "caution": "Some of these results are doubtful; see the notes after them.", "structure": {"cell": {"a": 4.533, "c": 10.156}, "sites": [["Ba", "2g", 0, 0.5, 0.2532], ["Pt", "1a", 0, 0, 0], ["Pt", "1b", 0.5, 0.5, 0], ["Pt", "2g", 0, 0.5, 0.6157], ["Zn", "1c", 0.5, 0.5, 0.5], ["As", "1d", 0, 0, 0.5], ["As", "2g", 0, 0.5, 0.8767]], "relaxed_in": "r²SCAN", "starting_structure": "a calculated one from the Alexandria database"}, "values": {"sites": {"Ba": {"Vzz_1e21_V_per_m2": 2.23, "asymmetry": 0.77, "isotope": "137Ba", "quadrupole_coupling_size_MHz": 12.7, "highest_NQR_line_MHz": 6.96}, "Pt1": {"Vzz_1e21_V_per_m2": null}, "Pt2": {"Vzz_1e21_V_per_m2": null}, "Pt3": {"Vzz_1e21_V_per_m2": null}, "Zn": {"Vzz_1e21_V_per_m2": 3.46, "asymmetry": 0.0, "isotope": "67Zn", "quadrupole_coupling_size_MHz": 10.2, "highest_NQR_line_MHz": 3.06}, "As1": {"Vzz_1e21_V_per_m2": -6.77, "asymmetry": 0.0, "Vzz_axis": "along c", "isotope": "75As", "quadrupole_coupling_size_MHz": 50.9, "highest_NQR_line_MHz": 25.5}, "As2": {"Vzz_1e21_V_per_m2": 2.37, "asymmetry": 0.65, "Vzz_axis": "along c (towards a neighbouring Pt)", "isotope": "75As", "quadrupole_coupling_size_MHz": 17.8, "highest_NQR_line_MHz": 9.53}}}, "ground_state": {"method": "r²SCAN", "program": "dft", "energy_above_hull_meV_per_atom": 105, "magnetic_order": "none"}, "notes_on_the_results": {"notes": ["In 10²¹ V/m², Vzz comes out as +8.27 (asymmetry 0.00) at Pt1, +6.93 (asymmetry 0.00) at Pt2 and +21.9 (asymmetry 0.31) at Pt3. That isn't given as a value, since it's what is left of large parts that cancel, on which our codes have disagreed.", "By Löwdin's projections, As1's p orbital along the axis of Vzz holds 1.25 electrons, and the two across it 1.22 each on average; As2's p orbital along the axis of Vzz holds 1.17 electrons, and the two across it 1.18 each on average. These counts move charge from anions to cations, so they compare only between sites with like neighbours, and to about 0.03 electron. In our tests an imbalance of under 0.2 electron followed the gradient poorly.", "At Ba and Zn, a coarser mesh of k-points may change the gradient by up to a quarter, or by 0.04 × 10²¹ V/m² where it is small."]}, "run_times": {"this_property": ["r²SCAN single point with electric field gradients, 2 runs (10 atoms): 22 s (968 k-points) and 56 s (1,960 k-points) on 16 vCPUs (Intel Xeon).", "r²SCAN single point (10 atoms, 432 k-points): 83 s on 4 vCPUs (Intel Xeon).", "Together these used 26 vCPU-minutes."]}}